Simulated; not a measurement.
{"formula": "Al2O3", "space_group": "Pbcn", "property": "point defect", "of": {"defect": "Ga on Al's site"}, "method": {"name": "r²SCAN supercell at one k-point, searched from several starting structures in PBEsol, relaxed in VASP, given its energies by single points in our DFT code, corrected for its size, and set against HSE06's band edges", "program": "VASP 6.6.1 for the supercells' structures, with our DFT code for their energies, our DFT code for the band edges and the permittivity, and pydefect 0.10.1 for the correction", "known_error": "This sort of defect wasn't checked systematically, but donors' levels deeper than 0.1 eV were 0.4 eV from measured ones on average, and anion vacancies' 0.6 eV; formation energies were 0.5 eV off for Schottky and Frenkel pairs, nearly all in halides, and a like calculation of neutral oxygen vacancies was 0.8 eV off. All those tests but the oxygen vacancies' had VASP's energies for the supercells, and not our DFT code's. The cells weren't relaxed again in our DFT code, which would usually change the energies only slightly."}, "notes": ["Charges from +2 to −2 were calculated, in a supercell of 80 atoms whose images lie 9.6 Å apart. There, at one mean-value k-point, away from Γ, VASP relaxed 17 defect structures with PBEsol, and then, with r²SCAN, the best at each charge that the defect held. A relaxation stops, often at its first step in the second functional, once it is predicted to gain under 4 meV more in the first or 8 meV in the second, and that gain is counted. One that runs out of steps may have up to 50 meV left. The size correction (after Kumagai and Oba) uses a static permittivity of 9.9 to 13.8 by axis.", "An electron that might trap itself beside it wasn't sought. Only the nearest neighbours are listed, so longer bonds may be left out. HSE06 often makes so wide a gap too narrow, by a few tenths of an eV or, in the widest, by over 2 eV, so levels may lie further from one edge or both than is given, and one just inside the true gap may be missed. The edges' error also passes into the formation energies of charged states, and of those with a shallow or localised carrier.", "The remaining notes are on the crystal's structure and ground state.", "The gap in r²SCAN is typically 20 to 30% too narrow, by our tests."], "caution": "Some of these results are doubtful; see the notes after them.", "structure": {"cell": {"a": 7.018, "b": 4.798, "c": 4.939}, "sites": [["Al", "8d", 0.1093, 0.2479, 0.031], ["O", "4c", 0, 0.9501, 0.25], ["O", "8d", 0.1541, 0.393, 0.3981]], "relaxed_in": "r²SCAN", "starting_structure": "a calculated one from the Materials Project"}, "values": {"host_band_gap_eV": 7.49, "stable_charges": [0, -2], "transition_levels": [{"charges": "0/-2", "above_valence_band_eV": 7.27, "below_conduction_band_eV": 0.22}], "formation_energy_with_fermi_level_at_valence_band_top_eV": {"0": 0.42, "-1": 7.8, "-2": 14.95}, "formation_energy_with_fermi_level_in_mid_gap_eV": 0.42, "growth_for_these_energies": {"favours_the_defect": "most", "chemical_potentials_from_elements_at_0_K_eV": {"Ga": 0.0, "Al": -2.68}, "in_equilibrium_with": ["solid GaAlO₃ from the Materials Project"]}}, "ground_state": {"method": "r²SCAN", "program": "our DFT code", "energy_above_hull_meV_per_atom": 101, "magnetic_order": "none"}, "notes_on_the_results": {"notes": ["Aligned by the mean electrostatic potential, HSE06's valence-band top lies 0.89 eV below r²SCAN's, and its conduction-band bottom 0.02 eV above r²SCAN's, whose gap is 6.57 eV with the supercell's settings. Unless it is said below, a deep level stays put while those edges move, so its depth changes by that edge's shift.", "The formation energies and levels are from single points in our DFT code with r²SCAN, at the same k-point, on the structures that VASP relaxed: the perfect cell's and the defect's at charges of +2, 0, −1 and −2, and also as the trapped hole distorts it. The elements' energies are our DFT code's too, as the chemical potentials are. The structures, the spins, the orbitals that decide which states count and the relaxation that follows a capture are VASP's. So are r²SCAN's own gap and band edges above, and the energy by which the perfect crystal traps a carrier, which therefore compares only roughly with the energies here.", "The level (0/−2) takes more than one electron at once (negative U), and there the charge −1 lies 0.11 eV higher.", "At a charge of 0, it has 6 O at 1.91 to 2.09 Å, where Al had 6 O at 1.85 to 2.01 Å. At a charge of −2, it has 6 O at 2.08 to 2.42 Å, where Al had 6 O at 1.85 to 2.01 Å, and lies 0.3 Å off the site. At a charge of +1 the defect has the localised hole. It is shared by two O, which close from 2.52 to 2.23 Å and hold 51% and 33% of its orbital.", "At a charge of +2 it or the atoms near it can rearrange, but the best such structure that was found misses being stable by 0.76 eV where it comes nearest: it has 6 O at 1.85 to 2.07 Å, where Al had 6 O at 1.85 to 2.01 Å, and lies 0.3 Å off the site.", "The following capture's numbers are only for information, and aren't settled, since the energy of one of its two charges isn't. At a charge of +1 the defect can capture an electron from the conduction-band bottom, which frees 6.34 eV. The atoms then move, by 2.0 amu^½ Å in mass-weighted distance, and give 1.63 eV to phonons, so the emission peaks at 4.71 eV. Of that relaxation, 0.47 eV is the correction for the cell's size, mostly for the ions' polarisation beyond it. The motion and its forces are only those within the cell. By the forces that set off that motion, the phonons' mean energy is 74 meV, and so the Huang–Rhys factor is 22. That makes the band 0.82 eV wide at half its height in the cold, and 0.86 eV at 300 K. The two states' parabolas cross 3.4 eV up, which is the classical barrier to capture without light. Any error in HSE06's gap passes into these energies.", "That near the conduction-band bottom, and at so high a charge, (0/−2) may not lie in the gap at all, given the error of the correction for the cell's size.", "A hole traps itself beside it by 1.15 eV, and in the perfect crystal by 1.03 eV, both by VASP, so the defect hardly binds it, and the energy and levels at a charge of +1 aren't counted.", "These numbers aren't settled, and are only for information. With the Fermi level at the valence-band top, the formation energy came out at 0.03 eV at a charge of +2 and −0.73 eV at +1. A localised carrier's energy is from an orbital of the distorted cell without it, and moves with its band edge from r²SCAN to HSE06. Counted from the valence-band top, the runs put the level (+1/0) at 1.15 eV.", "O₂ is taken as no richer than at 1000 K and 1 bar, and all else is at 0 K. With the Fermi level less than 0.01 eV below the conduction-band bottom its energy is below zero, so it would form until it had pushed the Fermi level back.", "The remaining notes are on the crystal's structure and ground state.", "The crystal lies 101 meV per atom above another structure of this formula, a measured one (COD 2300448) in space group R-3c."]}, "run_times": {"this_property": ["Our DFT code, r²SCAN single point, 7 runs: from 9 s (20 atoms, 72 k-points) to 45 s (80 atoms, 1 k-point, spin-polarised, charged cell) on 4 vCPUs (Intel Xeon), summing to 3.0 min.", "Our DFT code, HSE06 single point (20 atoms, 32 k-points): 9 s on 16 vCPUs (AMD EPYC).", "Our DFT code, r²SCAN single point with band energies (20 atoms, 96 k-points, bands at 4 k-points): 6 s on 16 vCPUs (AMD EPYC).", "Our DFT code, r²SCAN single point with band energies (20 atoms, 96 k-points, bands at 14 k-points): 19 s on 4 vCPUs (Intel Xeon).", "Our DFT code, r²SCAN DFPT Γ-point phonons, permittivity and Born charges with their ground state (20 atoms, 72 k-points, further k-points of its own for the field's response): 20 s on 16 vCPUs (AMD EPYC).", "pydefect, finite-size charge corrections, 25 runs: 2 to 3 s each on 4 vCPUs (AMD EPYC), summing to 72 s.", "Its runs, timed or not, include those on the perfect crystal, and any on an element, but not those behind its hull of competing phases."]}}